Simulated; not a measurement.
{"pair": "Ga–Re", "atomic_numbers": [31, 75], "series": ["Short-range repulsion between Ga and another atom", "Short-range repulsion between Re and another atom"], "about": "The energy of two neutral atoms as they're pushed together, over that of the separate atoms in the same method. It sets how an ion scatters and slows in plasma etching, sputtering and implantation. Each value is that of the lowest electronic state found with the nuclei at rest. A real collision can be too fast to stay in that state, and can eject electrons, and in a solid the neighbours change the last few eV.", "method": "All-electron calculations in PySCF, spin-unrestricted, with scalar relativity (spin-free X2C), Gaussian nuclei, density fitting and no spin–orbit coupling. The basis is Dyall's uncontracted all-electron triple-zeta one, to which we added even-tempered diffuse functions, and d and f functions in its gaps. It has no counterpoise correction. Of the functionals, r²SCAN is the main one, and only ωB97M-V has a term for dispersion.", "search": "At each distance r²SCAN searched the spins and the numbers of filled σ, π, δ and φ orbitals, in the like double-zeta basis, with real orbitals and the symmetry C2v. It moved one electron at a time, tried the neighbouring distances' configurations and orbitals, and tried opposite spins on the two atoms. The other methods ranked up to twelve of its configurations within 2 eV of its lowest, in that basis. Its own lowest few and each of theirs were then run in the triple-zeta basis, where each method gives its lowest. They all start from r²SCAN's orbitals, so they can miss a state that it puts higher or lacks, as where Hartree–Fock would part the two spins further, or slide into another of the same symmetry. No solution's stability was tested, so one may be a saddle point, and too high. For each free atom, up to eight within 2 eV were run in every method. A d-block atom was also run from every high-spin filling of its s and d orbitals, and of their hybrids. Under about 100 eV, Hartree–Fock then made a like search of its own for the pair, and gives the lower of its two results. MP2 and CCSD(T) weren't run on that search's states.", "correlated_methods": "CCSD(T) is unrestricted MP2 in the triple-zeta basis, plus the difference between CCSD(T) and MP2 in the double-zeta one, without its highest empty orbitals. For the pair it's the lowest over the configurations that are lowest in r²SCAN, ωB97M-V or MP2. A run with an amplitude over 0.6 has broken down, and isn't counted, for the pair or for an atom. CCSD(T) also needs the same Hartree–Fock determinant in both bases. So under 100 eV it isn't given where a jump in the difference between their MP2 correlation energies suggests otherwise, as at about 0.2% of points. MP2 and CCSD(T) correlate the outer 20 of the 106 electrons, and are given only at distances where a gap still lies between those and the rest. In MP2 tests of four heavy pairs that freeze shallow shells, that raised the repulsion by up to 4% at 20 to 110 eV, and by up to 16% at a few eV.", "formulas": "ZBL, Kr–C and Molière aren't calculations of this pair. They're the general screened Coulomb formulas that simulators of sputtering and implantation use, with the last two on Firsov's screening length, as in SDTrimSP's manual (Mutzke et al., report IPP 2019-02).", "numerical_checks": "A sample of 89 pairs was searched again, about twice as widely. Atoms with open d shells are the hardest to search, and there is one such atom in 39 of those pairs, and two in 14. Of the sample's 1845 distances, the second search was over 0.05 eV lower at 5 (at worst by 0.08 eV, for Mg–La at 2.2 Å, or 4% of its energy of 2.11 eV), and the first at 4 (at worst by 0.12 eV, for Br–Zr at 2 Å, or 7.1% of its energy of -1.67 eV). At 24 test geometries of 12 pairs, a much finer grid, exact integrals on the same density, and dropping fewer nearly dependent functions each moved r²SCAN's repulsion by at most 0.004 eV, and at most 0.7%.", "lab_check": "This sort of pair hasn't been checked against measurements, which we have only for pairs of noble gases. Pairs of noble gases missed our check against 26 curves of 14 pairs, which were fitted to the scattering of fast beams between 1954 and 1974, and mostly come from one review (Leonas, Sov. Phys. Usp. 15, 266 (1973)). At the middles of those curves, from 0.4 to 78 eV, r²SCAN's closest approach is off by a mean 5.4% (the mark was 5%, the signed mean is +3.7% and the worst 13%), CCSD(T)'s by 5.4% and the ZBL formula's by 9.7%. In its changes between pairs, of a mean 0.61 Å, r²SCAN is off by 21% (the mark was a third), with the right sign in 219 of the 222 over 0.1 Å.", "doubts": ["All the methods lack spin–orbit coupling, which is strong in Re. In rough tests of six pairs with W, Pt, Pb or Bi (smeared r²SCAN without spin, in the double-zeta basis), it raised the repulsion by 8 to 48% at 2 to 5 eV, and moved it by up to 5% near 35 eV, and by at most 0.6% over 200 eV. So the last few eV are probably too low, and the free atom's spin needn't be the real one's.", "Some of these results are doubtful; see the notes after them."], "free_atoms_in_r²SCAN": {"Ga": {"spin": 1, "highest_filled_level_eV": -3.18}, "Re": {"spin": 5, "highest_filled_level_eV": -4.91}}, "energies_eV": [{"distance_Å": 0.35, "r²SCAN": 8076.7, "LDA": 8059.6, "PBE0": 8072.0, "ωB97M-V": 8076.2, "Hartree–Fock": 8077.3, "ZBL": 8963.3, "Kr–C": 8177.1, "Molière": 9252.0}, {"distance_Å": 0.4, "r²SCAN": 5469.0, "LDA": 5455.6, "PBE0": 5465.9, "ωB97M-V": 5469.3, "Hartree–Fock": 5470.1, "ZBL": 6184.0, "Kr–C": 5597.0, "Molière": 6623.0}, {"distance_Å": 0.45, "r²SCAN": 3837.6, "LDA": 3826.7, "PBE0": 3835.6, "ωB97M-V": 3838.7, "Hartree–Fock": 3840.1, "ZBL": 4386.9, "Kr–C": 3933.9, "Molière": 4842.5}, {"distance_Å": 0.5, "r²SCAN": 2758.7, "LDA": 2749.5, "PBE0": 2757.6, "ωB97M-V": 2760.3, "Hartree–Fock": 2762.9, "ZBL": 3183.0, "Kr–C": 2826.4, "Molière": 3596.2}, {"distance_Å": 0.6, "r²SCAN": 1457.3, "LDA": 1450.7, "PBE0": 1457.0, "ωB97M-V": 1459.0, "Hartree–Fock": 1461.8, "ZBL": 1766.1, "Kr–C": 1537.4, "Molière": 2049.9}, {"distance_Å": 0.7, "r²SCAN": 793.8, "LDA": 789.2, "PBE0": 793.9, "ωB97M-V": 795.3, "Hartree–Fock": 797.1, "ZBL": 1032.9, "Kr–C": 881.9, "Molière": 1205.0}, {"distance_Å": 0.8, "r²SCAN": 457.7, "LDA": 453.9, "PBE0": 458.0, "ωB97M-V": 459.0, "Hartree–Fock": 461.4, "ZBL": 628.2, "Kr–C": 525.7, "Molière": 723.6}, {"distance_Å": 0.9, "r²SCAN": 276.2, "LDA": 272.7, "PBE0": 276.6, "ωB97M-V": 277.4, "Hartree–Fock": 280.8, "MP2": 279.9, "CCSD(T)": 280.4, "ZBL": 394.1, "Kr–C": 322.2, "Molière": 441.6}, {"distance_Å": 1.0, "r²SCAN": 171.2, "LDA": 168.0, "PBE0": 171.7, "ωB97M-V": 172.3, "Hartree–Fock": 176.7, "MP2": 174.1, "CCSD(T)": 174.9, "ZBL": 253.7, "Kr–C": 201.6, "Molière": 272.9}, {"distance_Å": 1.1, "r²SCAN": 107.9, "LDA": 104.9, "PBE0": 108.4, "ωB97M-V": 108.9, "Hartree–Fock": 113.7, "MP2": 109.7, "CCSD(T)": 110.7, "ZBL": 167.1, "Kr–C": 128.1, "Molière": 170.3}, {"distance_Å": 1.2, "r²SCAN": 68.77, "LDA": 66.31, "PBE0": 69.56, "ωB97M-V": 69.97, "Hartree–Fock": 74.33, "MP2": 70.14, "CCSD(T)": 71.11, "ZBL": 112.3, "Kr–C": 82.36, "Molière": 107.2}, {"distance_Å": 1.3, "r²SCAN": 44.04, "LDA": 42.09, "PBE0": 44.88, "ωB97M-V": 45.46, "Hartree–Fock": 49.56, "MP2": 45.54, "CCSD(T)": 46.19, "ZBL": 76.82, "Kr–C": 53.44, "Molière": 67.94}, {"distance_Å": 1.4, "r²SCAN": 28.24, "LDA": 26.54, "PBE0": 29.06, "ωB97M-V": 29.57, "Hartree–Fock": 32.59, "MP2": 29.44, "CCSD(T)": 30.06, "ZBL": 53.46, "Kr–C": 34.93, "Molière": 43.32}, {"distance_Å": 1.5, "r²SCAN": 17.36, "LDA": 16.19, "PBE0": 18.13, "ωB97M-V": 18.82, "Hartree–Fock": 21.51, "MP2": 18.49, "CCSD(T)": 19.0, "ZBL": 37.77, "Kr–C": 22.98, "Molière": 27.76}, {"distance_Å": 1.6, "r²SCAN": 10.24, "LDA": 9.205, "PBE0": 10.97, "ωB97M-V": 11.69, "Hartree–Fock": 14.23, "MP2": 11.37, "CCSD(T)": 11.74, "ZBL": 27.06, "Kr–C": 15.19, "Molière": 17.87}, {"distance_Å": 1.8, "r²SCAN": 2.567, "LDA": 1.711, "PBE0": 3.21, "ωB97M-V": 3.965, "Hartree–Fock": 6.174, "MP2": 3.838, "CCSD(T)": 3.872, "ZBL": 14.39, "Kr–C": 6.717, "Molière": 7.488}, {"distance_Å": 2.0, "r²SCAN": -0.501, "LDA": -1.219, "PBE0": 0.077, "ωB97M-V": 0.854, "Hartree–Fock": 2.635, "MP2": 0.961, "CCSD(T)": 0.697, "ZBL": 7.957, "Kr–C": 3.01, "Molière": 3.177}, {"distance_Å": 2.2, "r²SCAN": -1.449, "LDA": -2.053, "PBE0": -0.917, "ωB97M-V": -0.305, "Hartree–Fock": 1.192, "MP2": -0.03, "CCSD(T)": -0.316, "ZBL": 4.534, "Kr–C": 1.363, "Molière": 1.362}], "closest_approach": {"about": "The turning point of a head-on collision with that energy in the centre-of-mass frame, by interpolating each method's energies.", "values": [{"energy_eV": 1, "distance_Å": {"r²SCAN": 1.877, "LDA": 1.834, "PBE0": 1.915, "ωB97M-V": 1.985, "MP2": 1.996, "CCSD(T)": 1.968, "ZBL": 2.776, "Kr–C": 2.279, "Molière": 2.273}, "formulas'_errors_in_%_of_r²SCAN's_distance": {"ZBL": 47.9, "Kr–C": 21.4, "Molière": 21.1}, "of_the_methods_but_Hartree–Fock": {"spread_in_%_of_r²SCAN's_distance": 8.6, "against_ZBL": "all stop the atoms closer together"}}, {"energy_eV": 3, "distance_Å": {"r²SCAN": 1.782, "LDA": 1.749, "PBE0": 1.809, "ωB97M-V": 1.845, "Hartree–Fock": 1.969, "MP2": 1.842, "CCSD(T)": 1.838, "ZBL": 2.352, "Kr–C": 2.001, "Molière": 2.013}, "formulas'_errors_in_%_of_r²SCAN's_distance": {"ZBL": 32.0, "Kr–C": 12.3, "Molière": 13.0}, "of_the_methods_but_Hartree–Fock": {"spread_in_%_of_r²SCAN's_distance": 5.4, "against_ZBL": "all stop the atoms closer together"}}, {"energy_eV": 10, "distance_Å": {"r²SCAN": 1.604, "LDA": 1.586, "PBE0": 1.617, "ωB97M-V": 1.631, "Hartree–Fock": 1.685, "MP2": 1.625, "CCSD(T)": 1.631, "ZBL": 1.921, "Kr–C": 1.702, "Molière": 1.733}, "formulas'_errors_in_%_of_r²SCAN's_distance": {"ZBL": 19.8, "Kr–C": 6.1, "Molière": 8.0}, "of_the_methods_but_Hartree–Fock": {"spread_in_%_of_r²SCAN's_distance": 2.8, "against_ZBL": "all stop the atoms closer together"}}, {"energy_eV": 30, "distance_Å": {"r²SCAN": 1.387, "LDA": 1.374, "PBE0": 1.393, "ωB97M-V": 1.397, "Hartree–Fock": 1.42, "MP2": 1.396, "CCSD(T)": 1.4, "ZBL": 1.569, "Kr–C": 1.436, "Molière": 1.482}, "formulas'_errors_in_%_of_r²SCAN's_distance": {"ZBL": 13.1, "Kr–C": 3.6, "Molière": 6.9}, "of_the_methods_but_Hartree–Fock": {"spread_in_%_of_r²SCAN's_distance": 1.9, "against_ZBL": "all stop the atoms closer together"}}, {"energy_eV": 100, "distance_Å": {"r²SCAN": 1.117, "LDA": 1.11, "PBE0": 1.118, "ωB97M-V": 1.119, "Hartree–Fock": 1.13, "MP2": 1.121, "CCSD(T)": 1.123, "ZBL": 1.23, "Kr–C": 1.156, "Molière": 1.215}, "formulas'_errors_in_%_of_r²SCAN's_distance": {"ZBL": 10.1, "Kr–C": 3.5, "Molière": 8.8}, "of_the_methods_but_Hartree–Fock": {"spread_in_%_of_r²SCAN's_distance": 1.1, "against_ZBL": "all stop the atoms closer together"}}, {"energy_eV": 300, "distance_Å": {"r²SCAN": 0.883, "LDA": 0.881, "PBE0": 0.883, "ωB97M-V": 0.884, "Hartree–Fock": 0.886, "ZBL": 0.961, "Kr–C": 0.915, "Molière": 0.98}, "formulas'_errors_in_%_of_r²SCAN's_distance": {"ZBL": 8.8, "Kr–C": 3.6, "Molière": 11.0}, "of_the_methods_but_Hartree–Fock": {"spread_in_%_of_r²SCAN's_distance": 0.4, "against_ZBL": "all stop the atoms closer together"}}, {"energy_eV": 1000, "distance_Å": {"r²SCAN": 0.661, "LDA": 0.66, "PBE0": 0.661, "ωB97M-V": 0.661, "Hartree–Fock": 0.662, "ZBL": 0.706, "Kr–C": 0.677, "Molière": 0.736}, "formulas'_errors_in_%_of_r²SCAN's_distance": {"ZBL": 6.9, "Kr–C": 2.4, "Molière": 11.4}, "of_the_methods_but_Hartree–Fock": {"spread_in_%_of_r²SCAN's_distance": 0.2, "against_ZBL": "all stop the atoms closer together"}}, {"energy_eV": 3000, "distance_Å": {"r²SCAN": 0.4872, "LDA": 0.4867, "PBE0": 0.4871, "ωB97M-V": 0.4873, "Hartree–Fock": 0.4874, "ZBL": 0.51, "Kr–C": 0.4908, "Molière": 0.532}, "formulas'_errors_in_%_of_r²SCAN's_distance": {"ZBL": 4.6, "Kr–C": 0.7, "Molière": 9.1}, "of_the_methods_but_Hartree–Fock": {"spread_in_%_of_r²SCAN's_distance": 0.1, "against_ZBL": "all stop the atoms closer together"}}]}, "momentum_transfer_cross_section": {"about": "The classical scattering integral of 1 − cos θ over the impact area, at that energy in the centre-of-mass frame, by our own quadrature. A calculated curve counts only where it's positive, so the pair's attraction is left out. The nuclear stopping is the energy that the moving atom loses to one at rest, integrated over the impact area, and so is that area times half its loss in a head-on collision. It's for the elements' mean masses, and leaves out electronic stopping.", "values": [{"energy_eV": 100, "area_Å²": {"r²SCAN": 4.52, "LDA": 4.46, "PBE0": 4.54, "ωB97M-V": 4.54, "MP2": 4.54, "CCSD(T)": 4.57, "ZBL": 5.49, "Kr–C": 4.79, "Molière": 5.22}, "formulas'_errors_in_%_of_r²SCAN's_area": {"ZBL": 21.5, "Kr–C": 5.9, "Molière": 15.5}, "nuclear_stopping": {"Ga on Re": {"energy_in_the_laboratory_eV": 137, "eV_Å²": {"r²SCAN": 246.0, "ZBL": 299.0}}, "Re on Ga": {"energy_in_the_laboratory_eV": 367, "eV_Å²": {"r²SCAN": 658.0, "ZBL": 799.0}}}}, {"energy_eV": 300, "area_Å²": {"r²SCAN": 2.89, "LDA": 2.87, "PBE0": 2.89, "ωB97M-V": 2.89, "ZBL": 3.42, "Kr–C": 3.08, "Molière": 3.49}, "formulas'_errors_in_%_of_r²SCAN's_area": {"ZBL": 18.5, "Kr–C": 6.8, "Molière": 20.8}, "nuclear_stopping": {"Ga on Re": {"energy_in_the_laboratory_eV": 412, "eV_Å²": {"r²SCAN": 472.0, "ZBL": 559.0}}, "Re on Ga": {"energy_in_the_laboratory_eV": 1101, "eV_Å²": {"r²SCAN": 1260.0, "ZBL": 1490.0}}}}, {"energy_eV": 1000, "area_Å²": {"r²SCAN": 1.65, "LDA": 1.64, "PBE0": 1.65, "ωB97M-V": 1.65, "ZBL": 1.91, "Kr–C": 1.75, "Molière": 2.05}, "formulas'_errors_in_%_of_r²SCAN's_area": {"ZBL": 15.9, "Kr–C": 6.2, "Molière": 24.7}, "nuclear_stopping": {"Ga on Re": {"energy_in_the_laboratory_eV": 1374, "eV_Å²": {"r²SCAN": 897.0, "ZBL": 1040.0}}, "Re on Ga": {"energy_in_the_laboratory_eV": 3671, "eV_Å²": {"r²SCAN": 2400.0, "ZBL": 2780.0}}}}, {"energy_eV": 3000, "area_Å²": {"r²SCAN": 0.93, "LDA": 0.929, "PBE0": 0.93, "ωB97M-V": 0.931, "ZBL": 1.03, "Kr–C": 0.955, "Molière": 1.13}, "formulas'_errors_in_%_of_r²SCAN's_area": {"ZBL": 11.0, "Kr–C": 2.6, "Molière": 21.7}, "nuclear_stopping": {"Ga on Re": {"energy_in_the_laboratory_eV": 4123, "eV_Å²": {"r²SCAN": 1520.0, "ZBL": 1690.0}}, "Re on Ga": {"energy_in_the_laboratory_eV": 11012, "eV_Å²": {"r²SCAN": 4060.0, "ZBL": 4510.0}}}}]}, "electronic_states": {"about": "In r²SCAN. The screening is the energy as a share of the bare nuclei's repulsion. The spin is the excess of electrons with one spin over those with the other, or 2S. Where S² is well over S(S + 1), the determinant mixes several spin states, and its spin needn't be the true ground state's. Other methods' spins are given where their lowest configuration's differs. A dipole is positive if the second atom's end is. The next configuration's energy is over the lowest's, and is given only where one that was run lies within 1 eV. It has to differ in its numbers of σ, π, δ or φ electrons, or of doubly filled orbitals.", "values": [{"distance_Å": 0.35, "screening": 0.0844, "electrons": "38 σ, 44 π, 20 δ, 4 φ", "spin": 0, "S²": 0.0, "highest_filled_level_eV": -5.73, "dipole_D": -1.43, "starts_tried": 4}, {"distance_Å": 0.4, "screening": 0.0653, "electrons": "38 σ, 44 π, 20 δ, 4 φ", "spin": 0, "S²": 0.0, "highest_filled_level_eV": -5.43, "dipole_D": -0.14, "starts_tried": 5}, {"distance_Å": 0.45, "screening": 0.0516, "electrons": "38 σ, 44 π, 20 δ, 4 φ", "spin": 0, "S²": 0.0, "highest_filled_level_eV": -5.38, "dipole_D": 1.04, "starts_tried": 5}, {"distance_Å": 0.5, "screening": 0.0412, "electrons": "38 σ, 44 π, 20 δ, 4 φ", "spin": 0, "S²": 0.0, "highest_filled_level_eV": -5.24, "dipole_D": 2.78, "starts_tried": 5}, {"distance_Å": 0.6, "screening": 0.0261, "electrons": "38 σ, 44 π, 20 δ, 4 φ", "spin": 0, "S²": 0.0, "highest_filled_level_eV": -5.56, "dipole_D": 5.4, "starts_tried": 8}, {"distance_Å": 0.7, "screening": 0.0166, "electrons": "38 σ, 44 π, 20 δ, 4 φ", "spin": 0, "S²": 0.0, "highest_filled_level_eV": -5.3, "dipole_D": 4.73, "starts_tried": 11}, {"distance_Å": 0.8, "screening": 0.0109, "electrons": "38 σ, 44 π, 20 δ, 4 φ", "spin": 0, "S²": 0.0, "highest_filled_level_eV": -5.29, "dipole_D": 4.55, "starts_tried": 11}, {"distance_Å": 0.9, "screening": 0.00742, "electrons": "38 σ, 44 π, 20 δ, 4 φ", "spin": 0, "S²": 0.0, "highest_filled_level_eV": -5.35, "dipole_D": 4.3, "starts_tried": 11}, {"distance_Å": 1.0, "screening": 0.00511, "electrons": "38 σ, 44 π, 20 δ, 4 φ", "spin": 0, "S²": 0.0, "highest_filled_level_eV": -5.01, "dipole_D": 3.88, "starts_tried": 15}, {"distance_Å": 1.1, "screening": 0.00354, "electrons": "38 σ, 44 π, 20 δ, 4 φ", "spin": 0, "S²": 0.0, "highest_filled_level_eV": -4.43, "dipole_D": 3.38, "next_configuration_eV": 0.41, "starts_tried": 18}, {"distance_Å": 1.2, "screening": 0.00246, "electrons": "39 σ, 44 π, 19 δ, 4 φ", "spin": 2, "S²": 2.02, "highest_filled_level_eV": -4.86, "dipole_D": 1.75, "spin_in_other_methods": {"LDA": 0, "PBE0": 0, "ωB97M-V": 0, "MP2": 0, "CCSD(T)": 0}, "next_configuration_eV": 0.26, "starts_tried": 20}, {"distance_Å": 1.3, "screening": 0.00171, "electrons": "39 σ, 44 π, 19 δ, 4 φ", "spin": 2, "S²": 2.01, "highest_filled_level_eV": -4.44, "dipole_D": 1.71, "next_configuration_eV": 0.75, "starts_tried": 15}, {"distance_Å": 1.4, "screening": 0.00118, "electrons": "40 σ, 44 π, 18 δ, 4 φ", "spin": 4, "S²": 6.04, "highest_filled_level_eV": -4.14, "dipole_D": 0.35, "spin_in_other_methods": {"LDA": 2, "ωB97M-V": 2, "MP2": 2, "CCSD(T)": 2}, "next_configuration_eV": 0.1, "starts_tried": 21}, {"distance_Å": 1.5, "screening": 0.000778, "electrons": "40 σ, 44 π, 18 δ, 4 φ", "spin": 4, "S²": 6.04, "highest_filled_level_eV": -4.41, "dipole_D": 0.59, "next_configuration_eV": 0.87, "starts_tried": 21}, {"distance_Å": 1.6, "screening": 0.00049, "electrons": "40 σ, 44 π, 18 δ, 4 φ", "spin": 4, "S²": 6.05, "highest_filled_level_eV": -4.62, "dipole_D": 0.75, "starts_tried": 20}, {"distance_Å": 1.8, "screening": 0.000138, "electrons": "40 σ, 44 π, 18 δ, 4 φ", "spin": 4, "S²": 6.08, "highest_filled_level_eV": -4.99, "dipole_D": 0.91, "starts_tried": 19}, {"distance_Å": 2.0, "screening": -2.99e-05, "electrons": "40 σ, 44 π, 18 δ, 4 φ", "spin": 4, "S²": 6.15, "highest_filled_level_eV": -4.67, "dipole_D": 0.91, "next_configuration_eV": 0.84, "starts_tried": 21}, {"distance_Å": 2.2, "screening": -9.52e-05, "electrons": "40 σ, 44 π, 18 δ, 4 φ", "spin": 4, "S²": 6.29, "highest_filled_level_eV": -4.31, "dipole_D": 0.86, "next_configuration_eV": 0.21, "starts_tried": 21}]}, "convergence_with_the_basis": [{"distance_Å": 0.5, "r²SCAN_eV": {"double_zeta": 2793.4, "triple_zeta": 2758.7, "quadruple_zeta": 2753.0}, "triple_over_quadruple_in_%": 0.2}, {"distance_Å": 0.9, "r²SCAN_eV": {"double_zeta": 280.2, "triple_zeta": 276.2, "quadruple_zeta": 274.7}, "triple_over_quadruple_in_%": 0.5}, {"distance_Å": 1.4, "r²SCAN_eV": {"double_zeta": 28.49, "triple_zeta": 28.24, "quadruple_zeta": 28.01}, "triple_over_quadruple_in_%": 0.8}, {"distance_Å": 1.8, "r²SCAN_eV": {"double_zeta": 2.622, "triple_zeta": 2.567, "quadruple_zeta": 2.528}, "triple_over_quadruple_in_%": 1.5}], "against_VASP": {"about": "How close VASP's PAW files can come. These are other runs than those above: r²SCAN without spin and with Fermi smearing of 0.3 eV, for the pair and its atoms, so that both codes treat spin and occupations alike. The values are free energies. VASP had its PBE-made files, a cubic box of 11 Å and the stated cutoff. Its error is against PySCF with all electrons, and includes those of its frozen cores, its overlapping spheres, its cutoff and its box, and that of PySCF's basis. The box's reached 3.5% in tests with Cs, at 3 eV. VASP's error is given as a percentage only where the all-electron repulsion is over 3 eV. A null is a run that didn't converge or finish, as VASP's may not where its spheres overlap far.", "values": [{"distance_Å": 1.0, "all_electrons_eV": 168.4, "VASP_eV": {"Ga and Re at 400 eV": 59.69, "Ga_d and Re_pv at 400 eV": 190.7, "Ga_sv_GW and Re_sv_GW at 900 eV": 202.3}, "error_in_%": {"Ga and Re at 400 eV": -64.6, "Ga_d and Re_pv at 400 eV": 13.3, "Ga_sv_GW and Re_sv_GW at 900 eV": 20.2}}, {"distance_Å": 1.1, "all_electrons_eV": 105.0, "VASP_eV": {"Ga and Re at 400 eV": 43.91, "Ga_d and Re_pv at 400 eV": 119.4, "Ga_sv_GW and Re_sv_GW at 900 eV": 118.7}, "error_in_%": {"Ga and Re at 400 eV": -58.2, "Ga_d and Re_pv at 400 eV": 13.7, "Ga_sv_GW and Re_sv_GW at 900 eV": 13.1}}, {"distance_Å": 1.2, "all_electrons_eV": 65.92, "VASP_eV": {"Ga and Re at 400 eV": 31.66, "Ga_d and Re_pv at 400 eV": 73.92, "Ga_sv_GW and Re_sv_GW at 900 eV": 70.77}, "error_in_%": {"Ga and Re at 400 eV": -52.0, "Ga_d and Re_pv at 400 eV": 12.1, "Ga_sv_GW and Re_sv_GW at 900 eV": 7.4}}, {"distance_Å": 1.3, "all_electrons_eV": 41.52, "VASP_eV": {"Ga and Re at 400 eV": 22.1, "Ga_d and Re_pv at 400 eV": 45.28, "Ga_sv_GW and Re_sv_GW at 900 eV": 42.97}, "error_in_%": {"Ga and Re at 400 eV": -46.8, "Ga_d and Re_pv at 400 eV": 9.1, "Ga_sv_GW and Re_sv_GW at 900 eV": 3.5}}, {"distance_Å": 1.4, "all_electrons_eV": 25.88, "VASP_eV": {"Ga and Re at 400 eV": 14.9, "Ga_d and Re_pv at 400 eV": 27.29, "Ga_sv_GW and Re_sv_GW at 900 eV": 26.27}, "error_in_%": {"Ga and Re at 400 eV": -42.5, "Ga_d and Re_pv at 400 eV": 5.4, "Ga_sv_GW and Re_sv_GW at 900 eV": 1.5}}, {"distance_Å": 1.5, "all_electrons_eV": 15.6, "VASP_eV": {"Ga and Re at 400 eV": 9.547, "Ga_d and Re_pv at 400 eV": 16.01, "Ga_sv_GW and Re_sv_GW at 900 eV": 15.74}, "error_in_%": {"Ga and Re at 400 eV": -38.8, "Ga_d and Re_pv at 400 eV": 2.6, "Ga_sv_GW and Re_sv_GW at 900 eV": 0.9}}, {"distance_Å": 1.6, "all_electrons_eV": 8.772, "VASP_eV": {"Ga and Re at 400 eV": 5.564, "Ga_d and Re_pv at 400 eV": 8.897, "Ga_sv_GW and Re_sv_GW at 900 eV": 8.866}, "error_in_%": {"Ga and Re at 400 eV": -36.6, "Ga_d and Re_pv at 400 eV": 1.4, "Ga_sv_GW and Re_sv_GW at 900 eV": 1.1}}, {"distance_Å": 1.8, "all_electrons_eV": 1.317, "VASP_eV": {"Ga and Re at 400 eV": 0.491, "Ga_d and Re_pv at 400 eV": 1.417, "Ga_sv_GW and Re_sv_GW at 900 eV": 1.351}}, {"distance_Å": 2.0, "all_electrons_eV": -1.719, "VASP_eV": {"Ga and Re at 400 eV": -1.949, "Ga_d and Re_pv at 400 eV": -1.661, "Ga_sv_GW and Re_sv_GW at 900 eV": -1.71}}, {"distance_Å": 2.2, "all_electrons_eV": -2.776, "VASP_eV": {"Ga and Re at 400 eV": -2.853, "Ga_d and Re_pv at 400 eV": -2.753, "Ga_sv_GW and Re_sv_GW at 900 eV": -2.769}}, {"distance_Å": 2.4, "all_electrons_eV": -2.985, "VASP_eV": {"Ga and Re at 400 eV": -3.011, "Ga_d and Re_pv at 400 eV": -2.969, "Ga_sv_GW and Re_sv_GW at 900 eV": -2.974}}]}, "notes_on_the_results": {"doubts": ["At 1.4 Å a coupled-cluster amplitude is over 0.25, so one determinant describes the pair poorly, and MP2 and CCSD(T) are less sure there."]}, "run_times": ["a free atom's levels in PySCF, in r²SCAN and then Hartree–Fock, to choose its frozen core, 2 runs (1 atoms): 3 to 19 s each on 16 vCPUs (AMD EPYC).", "all-electron runs of a free atom in PySCF: a search of its configurations in r²SCAN, and then LDA, PBE0, ωB97M-V, Hartree–Fock, MP2 and CCSD(T), 2 runs (1 atoms): 23 to 161 s each on 16 vCPUs (AMD EPYC).", "all-electron runs of the pair at each distance in PySCF: a search of its configurations in r²SCAN, and then LDA, PBE0, ωB97M-V, Hartree–Fock, MP2 and CCSD(T) (2 atoms): 7,713 s on 32 vCPUs (Intel Xeon).", "a search of the pair's configurations, in all-electron Hartree–Fock in PySCF (2 atoms): 3,634 s on 32 vCPUs (AMD EPYC).", "all-electron runs of a free atom in PySCF, from each high-spin filling of its s and d orbitals: r²SCAN, LDA, PBE0, ωB97M-V, Hartree–Fock, MP2 and CCSD(T) (1 atoms): 150 s on 16 vCPUs (AMD EPYC).", "all-electron r²SCAN single points without spin in PySCF, of the pair and its atoms (2 atoms): 284 s on 16 vCPUs (AMD EPYC)."]}